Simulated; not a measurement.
{"formula": "C10H14Cl4CoN4", "space_group": "C2/c", "property": "electric field gradients and quadrupole couplings", "method": {"name": "r²SCAN+rVV10", "program": "dft", "known_error": "In our tests on 74 crystals, none a known magnet or with a U, 83 quadrupole couplings lay typically 10% from the measured ones, but small ones can be far off, and in four salts with nearly degenerate d orbitals Fe's Mössbauer splittings were mostly 1.6 to 3 times too large."}, "notes": ["The gradients are for atoms at rest. Vzz is the tensor's principal value of largest size. A coupling is the size of eQVzz/h, for the isotope's tabulated quadrupole moment Q (Stone, IAEA, INDC(NDS)-0833, 2021). A site's number counts its element's sites in the structure's order.", "The gradients are those of the magnetic state, whose order, uneven filling of the orbitals or slight distortion can give a site a gradient or an asymmetry that the structure's symmetry forbids. Where it makes a site's atoms differ, the largest is given. An NQR line leaves out the hyperfine field of that order, which would split it.", "Our tests had no ²H, and no ¹⁴N in a molecule. Where water or a CH₃, NH₃ or NH₄ group turns, a measured coupling is an average, and can be far smaller.", "The remaining notes are on the crystal's structure and ground state.", "Without a U, the gap in r²SCAN+rVV10 of a compound with moments on an open d shell can be several times too narrow.", "r²SCAN+rVV10 can choose the wrong magnetic order, or give one to a crystal that really has none."], "caution": "The crystal's structure or ground state is in some doubt; see the notes after the results.", "values": {"sites": {"Co": {"Vzz_1e21_V_per_m2": 2.54, "asymmetry": 0.71, "isotope": "59Co", "quadrupole_coupling_size_MHz": 25.8, "highest_NQR_line_MHz": 5.24}, "C1": {"Vzz_1e21_V_per_m2": 1.86, "asymmetry": 0.79}, "C2": {"Vzz_1e21_V_per_m2": 4.35, "asymmetry": 0.08}, "C3": {"Vzz_1e21_V_per_m2": 2.1, "asymmetry": 0.13}, "C4": {"Vzz_1e21_V_per_m2": -2.81, "asymmetry": 0.72}, "C5": {"Vzz_1e21_V_per_m2": -3.75, "asymmetry": 0.57}, "N1": {"Vzz_1e21_V_per_m2": -7.62, "asymmetry": 0.36, "isotope": "14N", "quadrupole_coupling_size_MHz": 3.77, "highest_NQR_line_MHz": 3.17}, "N2": {"Vzz_1e21_V_per_m2": -4.71, "asymmetry": 0.41, "isotope": "14N", "quadrupole_coupling_size_MHz": 2.33, "highest_NQR_line_MHz": 1.99}, "H1": {"Vzz_1e21_V_per_m2": 3.27, "asymmetry": 0.19, "isotope": "2H", "quadrupole_coupling_size_MHz": 0.226, "highest_NQR_line_MHz": 0.18}, "H2": {"Vzz_1e21_V_per_m2": 2.83, "asymmetry": 0.08, "isotope": "2H", "quadrupole_coupling_size_MHz": 0.195, "highest_NQR_line_MHz": 0.15}, "H3": {"Vzz_1e21_V_per_m2": 2.82, "asymmetry": 0.04, "isotope": "2H", "quadrupole_coupling_size_MHz": 0.195, "highest_NQR_line_MHz": 0.148}, "H4": {"Vzz_1e21_V_per_m2": 2.91, "asymmetry": 0.08, "isotope": "2H", "quadrupole_coupling_size_MHz": 0.201, "highest_NQR_line_MHz": 0.155}, "H5": {"Vzz_1e21_V_per_m2": 3.29, "asymmetry": 0.2, "isotope": "2H", "quadrupole_coupling_size_MHz": 0.227, "highest_NQR_line_MHz": 0.182}, "H6": {"Vzz_1e21_V_per_m2": 3.18, "asymmetry": 0.15, "isotope": "2H", "quadrupole_coupling_size_MHz": 0.22, "highest_NQR_line_MHz": 0.173}, "H7": {"Vzz_1e21_V_per_m2": 2.78, "asymmetry": 0.07, "isotope": "2H", "quadrupole_coupling_size_MHz": 0.192, "highest_NQR_line_MHz": 0.147}, "Cl1": {"Vzz_1e21_V_per_m2": 8.0, "asymmetry": 0.47, "Vzz_axis": "towards a neighbouring Co", "isotope": "35Cl", "quadrupole_coupling_size_MHz": 15.8, "highest_NQR_line_MHz": 8.19}, "Cl2": {"Vzz_1e21_V_per_m2": 8.38, "asymmetry": 0.34, "Vzz_axis": "towards a neighbouring Co", "isotope": "35Cl", "quadrupole_coupling_size_MHz": 16.6, "highest_NQR_line_MHz": 8.44}}}, "structure": {"cell": {"a": 7.995, "b": 14.2, "c": 13.261, "beta": 96.27}, "sites": [["Co", "4e", 0, 0.0417, 0.25], ["C", "8f", 0.0097, 0.2735, 0.4748], ["C", "8f", 0.0127, 0.3301, 0.3913], ["C", "8f", 0.0786, 0.4149, 0.1174], ["C", "8f", 0.085, 0.3009, 0.9465], ["C", "8f", 0.1673, 0.4404, 0.0395], ["N", "8f", 0.0991, 0.2487, 0.8647], ["N", "8f", 0.1679, 0.3844, 0.9568], ["H", "8f", 0.0372, 0.1862, 0.8572], ["H", "8f", 0.0787, 0.2077, 0.482], ["H", "8f", 0.0871, 0.3081, 0.332], ["H", "8f", 0.0808, 0.4606, 0.1827], ["H", "8f", 0.1612, 0.2736, 0.8073], ["H", "8f", 0.2338, 0.408, 0.9], ["H", "8f", 0.2402, 0.5044, 0.0379], ["Cl", "8f", 0.1031, 0.0504, 0.6323], ["Cl", "8f", 0.2227, 0.1331, 0.304]], "relaxed_in": "r²SCAN+rVV10", "starting_structure": "a measured one from the Crystallography Open Database"}, "ground_state": {"method": "r²SCAN+rVV10", "program": "dft", "energy_above_hull_meV_per_atom": 164, "magnetic_order": "ferromagnetic", "kind_of_order_is_decided_in_this_method": false}, "notes_on_the_results": {"notes": ["By Löwdin's projections, Cl1's p orbital along the axis of Vzz holds 1.80 electrons, and the two across it 1.93 each on average; Cl2's p orbital along the axis of Vzz holds 1.79 electrons, and the two across it 1.93 each on average. These counts move charge from anions to cations, so they compare only between sites with like neighbours, and to about 0.03 electron. In our tests an imbalance of under 0.2 electron followed the gradient poorly.", "The remaining notes are on the crystal's structure and ground state.", "The magnetic order is undecided, since the lowest states are too close to rank with confidence."]}, "run_times": {"this_property": ["r²SCAN+rVV10 single point with electric field gradients (66 atoms, 60 k-points, spin-polarised): 2.7 min on 16 vCPUs (Intel Xeon).", "r²SCAN+rVV10 single point (66 atoms, 60 k-points, spin-polarised): 2.6 min on 16 vCPUs (Intel Xeon).", "Together these used 85 vCPU-minutes."]}}